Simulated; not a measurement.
{"formula": "SrHAsO4·H2O", "space_group": "Pbca", "property": "spin–orbit splittings at the band edges", "method": {"name": "r²SCAN with spin–orbit coupling", "program": "dft", "known_error": "In our tests on 11 semiconductors with no atom heavier than tellurium, r²SCAN's split-off energies were typically 5% under the measured ones (in Carrier and Wei, arXiv:cond-mat/0403409), while its gaps are usually too narrow, and its spin splittings have had only one test against measurement (Sakano et al., arXiv:1205.3005)."}, "notes": ["The bands, and so the gap, were made self-consistent with spin–orbit coupling, with no atom moved.", "The crystal has an inversion, which with time reversal keeps every level twofold, so no band's spins are split.", "Coordinates of k are in the reciprocal axes of the conventional cell.", "The remaining notes are on the crystal's structure and ground state.", "The gap in r²SCAN is typically 20 to 30% too narrow, by our tests."], "values": {"r²SCAN_gap_without_the_coupling_eV": 4.94, "r²SCAN_gap_with_the_coupling_eV": 4.94, "valence_top_at": "near k = (0, 0.25, 0)", "conduction_bottom_at": "Γ", "valence_spin_splitting_meV": 0, "valence_spin_splitting_coefficient_α_eV_Å": 0, "conduction_spin_splitting_meV": 0, "conduction_spin_splitting_coefficient_α_eV_Å": 0}, "structure": {"cell": {"a": 7.465, "b": 8.442, "c": 14.212}, "sites": [["Sr", "8c", 0.1356, 0.1779, 0.0832], ["H", "8c", 0.055, 0.6681, 0.6223], ["H", "8c", 0.1025, 0.6021, 0.7222], ["H", "8c", 0.2271, 0.7523, 0.3052], ["As", "8c", 0.1443, 0.0532, 0.3872], ["O", "8c", 0.0136, 0.6591, 0.0566], ["O", "8c", 0.0749, 0.6198, 0.8421], ["O", "8c", 0.1386, 0.5982, 0.6556], ["O", "8c", 0.1716, 0.5417, 0.4535], ["O", "8c", 0.1975, 0.1612, 0.2847]], "relaxed_in": "r²SCAN", "starting_structure": "a measured one from the Crystallography Open Database"}, "ground_state": {"method": "r²SCAN", "program": "dft", "energy_above_hull_meV_per_atom": 0, "magnetic_order": "none"}, "notes_on_the_results": {"notes": ["Without the coupling, neither edge is a threefold level that lies clear of the other bands, so no split-off energy is given."]}, "run_times": {"this_property": ["r²SCAN+SOC single point with band energies (80 atoms, 12 k-points, with a search for the band edges over many further k-points): 2.3 min on 16 vCPUs (Intel Xeon)."]}}